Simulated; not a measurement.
{"formula": "WNi6Sb", "space_group": "Pmm2", "property": "Mössbauer parameters", "of": {"nucleus": "121Sb"}, "method": {"name": "r²SCAN", "program": "dft", "known_error": "In our tests its isomer shifts missed 16 measured ones by 0.5 mm/s on average, and its quadrupole couplings missed 83 measured ones of various elements, three of them Sb's, by 10% in the median."}, "notes": ["The parameters are for atoms at rest. Velocities are for the γ ray of 37.13 keV. The coupling is eQVzz, for the ground level's tabulated quadrupole moment Q of −543 mb (Stone, IAEA, INDC(NDS)-0833, 2021).", "The isomer shift is against InSb, from the density at the nucleus by a straight line that is fitted to the measured shifts of 16 sites. In our tests that line put InSb itself at +0.47 mm/s, and not at zero. How well it ranks similar crystals hasn't been tested.", "Spin–orbit coupling is left out, which can move the gradients at and beside W and Sb. In our tests it moved some heavy elements' by next to nothing, and Bi's in Bi₂Se₃ by over half.", "Where the asymmetry is near 1, the signs and Vzz's axis say little."], "values": {"sites": {"Sb": {"isomer_shift_mm_per_s": 3.91, "quadrupole_coupling_mm_per_s": -0.61, "Vzz_1e21_V_per_m2": 1.38, "asymmetry": 0.95, "Vzz_axis": "along b (towards a neighbouring Ni)"}}}, "structure": {"cell": {"a": 4.228, "b": 5.112, "c": 4.449}, "sites": [["W", "1a", 0, 0, 0], ["Ni", "1b", 0, 0.5, 0.0105], ["Ni", "1c", 0.5, 0, 0.6732], ["Ni", "2g", 0, 0.2462, 0.4924], ["Ni", "2h", 0.5, 0.242, 0.1694], ["Sb", "1d", 0.5, 0.5, 0.6718]], "relaxed_in": "r²SCAN", "starting_structure": "a calculated one from the Open Quantum Materials Database"}, "ground_state": {"method": "r²SCAN", "program": "dft", "energy_above_hull_meV_per_atom": 63, "magnetic_order": "none"}, "notes_on_the_results": {"notes": ["By Löwdin's projections, Sb's valence shell holds 1.54 s and 3.68 p electrons, of which the p orbital along the axis of Vzz holds 1.20 electrons, and the two across it 1.24 each on average. These counts move charge from anions to cations, so they compare only between sites with like neighbours, and to about 0.03 electron. In our tests an imbalance of under 0.2 electron followed the gradient poorly. In a few test crystals an s electron was worth about −19 mm/s of shift, and a p electron +1."]}, "run_times": {"this_property": ["r²SCAN single point with electric field gradients, 2 runs (8 atoms): 39 s (1,980 k-points) and 66 s (4,004 k-points) on 16 vCPUs (AMD EPYC).", "r²SCAN single point (8 atoms, 896 k-points): 82 s on 4 vCPUs (AMD EPYC).", "Together these used 33 vCPU-minutes."]}}